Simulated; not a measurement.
{"formula": "C14H8Li2O4", "space_group": "P2_1/c", "property": "effective masses", "method": {"name": "r²SCAN+rVV10 without spin–orbit coupling or phonons, as the bare bands' conductivity masses, averaged over each edge's carriers at 300 K", "program": "The DFT code and BoltzTraP2 26.3.1"}, "notes": ["A carrier's mass is the harmonic mean over directions.", "The distance to the next band is the least at one k-point, among the states within 0.1 eV of the edge.", "A density-of-states mass gives the effective density of states at 300 K, and can lie under the conductivity mass where a band isn't parabolic.", "Values are capped at 50 mₑ. A heavier mass is only rough, and the interpolation's noise can make it far too light.", "Coordinates of k are in the reciprocal axes of the conventional cell.", "The remaining notes are on the crystal's structure and ground state.", "The gap in r²SCAN+rVV10 is typically 20 to 30% too narrow, by our tests."], "caution": "Some of these results are doubtful; see the notes after them.", "values": {"electron_mass_mₑ": 3.3, "electron_masses_by_direction_mₑ": {"along b": 1.4, "along c": 5.2, "normal to the bc plane": "over 50"}, "electron_density_of_states_mass_mₑ": 6.6, "effective_density_of_conduction_states_at_300_K_per_cm3": 4.2e+20, "conduction_bottom_at": "near k = (0.5, 0.4, 0)", "distance_to_the_next_conduction_band_eV": 0.0, "hole_mass_mₑ": 9.6, "hole_masses_by_direction_mₑ": {"along a": 6.7, "along b": 7.3, "normal to the ab plane": 35}, "hole_density_of_states_mass_mₑ": 7.8, "effective_density_of_valence_states_at_300_K_per_cm3": 5.4e+20, "valence_top_at": "zone-boundary point k = (0.5, 0, 0)", "distance_to_the_next_valence_band_eV": 0.0}, "structure": {"cell": {"a": 12.675, "b": 5.183, "c": 8.044, "beta": 98.77}, "sites": [["Li", "4e", 0.0103, 0.1095, 0.1515], ["H", "4e", 0.2284, 0.5936, 0.4264], ["H", "4e", 0.2566, 0.2007, 0.2049], ["H", "4e", 0.411, 0.6374, 0.3712], ["H", "4e", 0.4411, 0.1575, 0.1579], ["C", "4e", 0.1209, 0.6071, 0.1117], ["C", "4e", 0.2295, 0.5571, 0.0682], ["C", "4e", 0.2751, 0.74, 0.9737], ["C", "4e", 0.2908, 0.1549, 0.6312], ["C", "4e", 0.3794, 0.7152, 0.9451], ["C", "4e", 0.3959, 0.1774, 0.6043], ["C", "4e", 0.4435, 0.5089, 0.0124], ["O", "4e", 0.0782, 0.6788, 0.5666], ["O", "4e", 0.0785, 0.0571, 0.6971]], "relaxed_in": "r²SCAN+rVV10", "starting_structure": "a measured one from the Crystallography Open Database"}, "ground_state": {"method": "r²SCAN+rVV10", "program": "dft", "energy_above_hull_meV_per_atom": 144, "magnetic_order": "none"}, "notes_on_the_results": {"notes": ["Electrons, whose edge lies at a point near k = (0.5, 0.4, 0): 1.42 mₑ along b, 5.19 along c and 140 normal to the bc plane, with a harmonic mean of 3.31. Their density-of-states mass, with all bands and valleys, is 6.58 mₑ. At the edge's own wavevector, the next band lies 0.14 eV higher. Among the states within 0.1 eV of the edge, that vertical distance falls to zero.", "A check of the slopes at some points suggests that the interpolation makes the electrons about 7% too light."], "on_the_method": {"known_error": "We have no test on bands as narrow as its electrons' and holes', whose masses depend strongly on the functional, and whose real carriers often hop as small polarons."}}, "run_times": {"this_property": ["r²SCAN+rVV10 single point with band energies, 7 runs (56 atoms, 18 k-points): from 13 s (bands at 1 k-point) to 89 s (bands at 320 k-points) on 16 vCPUs, summing to 5.3 min.", "BoltzTraP2, band interpolation and Boltzmann transport (56 atoms, 6 bands, 716 irreducible k-points): 15 s on 4 vCPUs (Intel Xeon).", "Together these used 86 vCPU-minutes."]}}